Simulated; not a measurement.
{"formula": "Sr2RuO4", "space_group": "I4/mmm", "property": "the elastic constants, and the bulk, shear and Young's moduli", "method": {"name": "small strains, starting from the crystal as relaxed in optB86b-vdW", "program": "VASP 6.6.1", "run_in": "optB86b-vdW", "as_run": ["VASP strained the relaxed crystal, in optB86b-vdW."], "in_general": "The cell is strained slightly along each independent direction, its atoms are relaxed, and the elastic constants are read from the stresses, in the ground state's own method and magnetic order. The moduli are Hill's means for a dense polycrystal at 0 K. They say how a perfect crystal gives at first, and nothing of when it yields or breaks. Our DFT code, VASP or ABINIT gives the forces and stresses, and our own scripts fit the constants to them. Outside our DFT code they also relax the atoms, and they correct VASP's stress for its cutoff."}, "notes": ["VASP strained the relaxed crystal, in optB86b-vdW."], "values": {"bulk_modulus_in_GPa": 146, "shear_modulus_in_GPa": 66, "Young's_modulus_in_GPa": 173}, "structure": {"cell": {"a": 3.853, "c": 12.788}, "sites": [["Sr", "4e", 0, 0, 0.3527], ["Ru", "2a", 0, 0, 0], ["O", "4c", 0, 0.5, 0], ["O", "4e", 0, 0, 0.1628]], "relaxed_in": "optB86b-vdW", "starting_structure": "a measured one from the Crystallography Open Database"}, "notes_on_the_results": {"notes": ["Elastic constants in GPa (atoms relaxed under strains of about 2%, x along a and y in the plane of a and b): C₁₁ = 248, C₁₂ = 143, C₁₃ = 73.3, C₃₃ = 249, C₄₄ = 63.5, C₆₆ = 60.7.", "A polycrystal, by Hill's mean: bulk modulus 146 GPa, shear modulus 66.3 GPa, Young's modulus 173 GPa, Poisson's ratio 0.30."]}, "run_times": {"this_calculation": ["The learned potential PET-OMat, finite-difference Hessian to precondition DFT's relaxation, 4 runs (7 atoms): 7 to 8 s each on 4 vCPUs (AMD EPYC), summing to 31 s.", "VASP, optB86b-vdW relaxation in a fixed cell for the elastic constants, 4 runs (7 atoms, 18×18×18 k-mesh): from 15 min to 48 min (both of those: 3 steps) on 16 vCPUs, summing to 2.1 h.", "Together these used 34 vCPU-hours."]}}